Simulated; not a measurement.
{"formula": "SnS2", "space_group": "Fd-3m", "property": "shifts of the vibrations at Γ with pressure", "method": {"name": "harmonic modes at Γ, from force constants by perturbation theory in r²SCAN, in cells with 2% less and more volume, with the shape and atoms relaxed", "program": "The DFT code, with our own scripts for the modes and their slopes", "known_error": "In our tests on 14 insulators without moments, half of 62 measured slopes, all under 10 cm⁻¹ per GPa, were met within 0.4, and nine in ten within 1.1."}, "notes": ["A Grüneisen parameter is −d ln ν/d ln V, and a slope is that times the frequency over the bulk modulus, both at zero pressure and 0 K.", "In our tests, two codes' Grüneisen parameters differed by up to 0.15 for lines above 170 cm⁻¹, and mostly by up to 0.4 for those from 90 to 150, and none under 90 was compared. For a line near 90 cm⁻¹ that pressure softens fast, they were −5.9 and −4.4.", "Polar modes are taken at their transverse frequencies.", "The values leave out spin–orbit coupling.", "The remaining notes are on the crystal's structure and ground state.", "The gap in r²SCAN is typically 20 to 30% too narrow, by our tests."], "structure": {"origin_choice": 2, "cell": {"a": 10.44}, "sites": [["Sn", "16c", 0, 0, 0], ["S", "32e", 0.2469, 0.2469, 0.2469]], "relaxed_in": "r²SCAN", "starting_structure": "a calculated one from the Materials Project"}, "values": {"highest_mode_slope_cm-1_per_GPa": 4.2, "highest_mode_gruneisen_parameter": 0.58, "least_gruneisen_parameter_of_modes_from_50_cm-1": -0.4, "modes": [{"frequency_cm-1": 64, "symmetry": "T2u", "allowed_in": "neither Raman nor infrared", "gruneisen_parameter": -0.4, "slope_cm-1_per_GPa": -0.5, "kinetic_energy_and_motion": "Sn 82%, S 18%"}, {"frequency_cm-1": 108, "symmetry": "Eu", "allowed_in": "neither Raman nor infrared", "gruneisen_parameter": 0.7, "slope_cm-1_per_GPa": 1.7, "kinetic_energy_and_motion": "Sn 94%"}, {"frequency_cm-1": 134, "symmetry": "T1u", "allowed_in": "infrared", "gruneisen_parameter": 0.6, "slope_cm-1_per_GPa": 1.9, "kinetic_energy_and_motion": "Sn 80%, S 20%"}, {"frequency_cm-1": 179, "symmetry": "T1g", "allowed_in": "neither Raman nor infrared", "gruneisen_parameter": 1.29, "slope_cm-1_per_GPa": 5.2, "kinetic_energy_and_motion": "S 100%"}, {"frequency_cm-1": 205, "symmetry": "Eg", "allowed_in": "Raman", "gruneisen_parameter": 0.47, "slope_cm-1_per_GPa": 2.1, "kinetic_energy_and_motion": "S 100%"}, {"frequency_cm-1": 216, "symmetry": "A2u", "allowed_in": "neither Raman nor infrared", "gruneisen_parameter": 0.57, "slope_cm-1_per_GPa": 2.7, "kinetic_energy_and_motion": "Sn 92%"}, {"frequency_cm-1": 233, "symmetry": "T1u", "allowed_in": "infrared", "gruneisen_parameter": 0.62, "slope_cm-1_per_GPa": 3.2, "kinetic_energy_and_motion": "S 81%, Sn 19%; stretches Sn–S"}, {"frequency_cm-1": 237, "symmetry": "T2u", "allowed_in": "neither Raman nor infrared", "gruneisen_parameter": 1.29, "slope_cm-1_per_GPa": 6.8, "kinetic_energy_and_motion": "S 82%, Sn 18%; stretches Sn–S"}, {"frequency_cm-1": 248, "symmetry": "T2g", "allowed_in": "Raman", "gruneisen_parameter": 0.71, "slope_cm-1_per_GPa": 3.9, "kinetic_energy_and_motion": "S 100%"}, {"frequency_cm-1": 291, "symmetry": "Eu", "allowed_in": "neither Raman nor infrared", "gruneisen_parameter": 0.93, "slope_cm-1_per_GPa": 6.0, "kinetic_energy_and_motion": "S 94%; stretches Sn–S"}, {"frequency_cm-1": 305, "symmetry": "T2g", "allowed_in": "Raman", "gruneisen_parameter": 0.78, "slope_cm-1_per_GPa": 5.3, "kinetic_energy_and_motion": "S 100%"}, {"frequency_cm-1": 319, "symmetry": "T1u", "allowed_in": "infrared", "gruneisen_parameter": 0.73, "slope_cm-1_per_GPa": 5.2, "kinetic_energy_and_motion": "S 64%, Sn 36%; stretches Sn–S"}, {"frequency_cm-1": 320, "symmetry": "A2u", "allowed_in": "neither Raman nor infrared", "gruneisen_parameter": 0.66, "slope_cm-1_per_GPa": 4.7, "kinetic_energy_and_motion": "S 92%; stretches Sn–S"}, {"frequency_cm-1": 322, "symmetry": "A1g", "allowed_in": "Raman", "gruneisen_parameter": 0.58, "slope_cm-1_per_GPa": 4.2, "kinetic_energy_and_motion": "S 100%"}], "bulk_modulus_GPa": 45}, "measured": ["Measured on SnS2 (berndtite, P-3m1): bulk modulus 29 GPa (single crystal, linear P-V fit to 5 GPa, static compression).", "Measured on SnS2 (P-3m1): bulk modulus 27.9 GPa.", "Measured on SnS2 (berndtite, P-3m1): bulk modulus 29 GPa (single crystal, isothermal, linear P-V fit to 5 GPa, static compression)."], "ground_state": {"method": "r²SCAN", "program": "dft", "energy_above_hull_meV_per_atom": 0, "magnetic_order": "none"}, "notes_on_the_results": {"notes": ["A separate calculation of its harmonic spectrum, by frozen waves, found no imaginary mode at its own wavevectors."]}, "run_times": {"this_property": ["r²SCAN relaxation in a fixed cell, 3 runs (12 atoms, 5×5×5 k-mesh): from 22 s (2 steps) to 30 s (3 steps) on 4 vCPUs (Intel Xeon), summing to 78 s.", "r²SCAN DFPT Γ-point phonons with their ground state, 3 runs (12 atoms, 4×4×4 k-mesh): 12 to 32 s each on 16 vCPUs (Intel Xeon), summing to 68 s.", "Together these used 23 vCPU-minutes."]}}